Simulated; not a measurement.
{"material": "amorphous SiO₂/largely crystalline HfO₂ with an oxide layer of 75% Ba and 25% Rb", "family": "dipole layers between amorphous silica and largely crystalline hafnia", "design": {"dopant": "Ba", "codopant": "Rb", "share": 25}, "added_cations_1e14_per_cm2": {"Ba": 5.44, "Rb": 1.81}, "method": "Learned potentials made this structure. NEP89 quenched the two films, and PET-MAD relaxed them, and then, with every mass set to 25 u, melted the middle of the stack at 5000 K, held it at 3200 K for 4.5 ps, cooled it to 1400 K in 9 ps and then to 100 K, and relaxed it. r²SCAN at 500 eV (PAW, Γ point, dipole correction) then relaxed it for up to 12 steps, towards 0.12 eV/Å. Atoms tagged 0 stayed where the potentials put them, and those tagged 2 moved as one body. The undoped stacks' and crystalline oxides' values were calculated beforehand in the DFT code, with the same PAW files. A threshold shift is the vacuum step of a blank, which is the same stack with a layer of HfO₂, less this stack's.", "check_against_measurements": "This method missed its check: for six elements, differences between mean shifts were 0.32 V off, where 0.25 was allowed and predicting no change gives 0.44. That supports a large change's direction, and not its size. The other quantities are unchecked. No measured shift was compared for Ba. No measured shift was compared for Rb.", "limits": "There is no silicon channel, gate metal or fixed charge, and the layer was put at the interface by hand. The potentials have no explicit long-range electrostatics. PET-MAD's energies favour large dipoles more than r²SCAN's do, so it probably exaggerates differences between layers. The slab's free faces can set its gap. The melt's height is fixed by an assumed volume for each oxide, which the added thickness mostly repeats.", "note": "This is one small glass. Its step scatters from glass to glass by 0.6 to 1.2 V, depending on the layer, so only the mean of many is a prediction. A state's shares are as the DFT code divides it among the atoms, and another division would give other shares.", "zero_of_the_shifts": "The blank only adds HfO₂ to HfO₂, which should shift nothing, yet its vacuum step lies 0.26 ± 0.05 V from that of the stack with no layer, for an unknown cause. So the zero of these shifts is unsure by about that much, and those from the blank were mostly more negative than the measured ones.", "threshold_shift_of_all_cells_V": {"mean": -1.419, "standard_error": 0.091, "cells": 123, "mean_from_the_stack_with_no_layer": -1.155}, "r2SCAN": {"vacuum_step_hafnia_less_silica_eV": -0.88, "slab_gap_eV": 3.922, "highest_filled_state_shares": {"O": 0.94, "Si": 0.05, "Hf": 0.0, "Rb": 0.0, "Ba": 0.01}, "lowest_empty_state_shares": {"O": 0.42, "Si": 0.0, "Hf": 0.57, "Rb": 0.0, "Ba": 0.0}, "threshold_shift_V": -0.088, "largest_force_left_eV_per_angstrom": 0.101, "dopants": {"Ba": {"effective_coordination_number": 5.82, "oxygen_bond_angstrom": 2.735, "share_of_its_oxygens_on_Si": 0.5, "share_of_its_oxygens_on_Hf": 0.54}, "Rb": {"effective_coordination_number": 6.94, "oxygen_bond_angstrom": 2.988, "share_of_its_oxygens_on_Si": 0.5, "share_of_its_oxygens_on_Hf": 0.62}}, "Si_O_Si_bridges": 43, "oxygens_on_one_Si": 10, "O_O_bonds": 0}, "structure_from_the_learned_potentials": {"cell_angstrom": [10.5, 10.5, 30.0], "elements": "O O O Si O O Si O O Si Si Si O O Si Si O Si O Si O Si Si Si O O Si O Si O O O Si Si O O Si O O Si O O Si O O O O O O O O O O Si O Si Si O O Si O O O O O O O O Si O O O O Hf Hf O O O O O O O O Hf Hf O O Hf O O O Hf O O O O Hf Hf O O O O Hf O Hf O O O Hf O Hf Hf O O O O O Hf Hf Hf O O O Hf Hf O O Hf O Hf O O O Hf O Hf O O O O Hf O Hf O O Rb O O Ba O O Ba Ba O Rb Ba Ba Ba O", "tags": "011011110011110001000010000011011101011110111101000011001110011110001010212112212221211212111111112222111222212212111221122122111222221121122211111111111111111", "positions_angstrom": [[9.99, 1.163, 5.694], [6.567, 8.878, 10.8], [3.108, 1.042, 14.635], [6.334, 0.602, 7.484], [10.053, 8.135, 9.675], [6.084, 7.129, 12.559], [8.956, 3.228, 11.462], [0.286, 9.316, 12.285], [8.33, 4.993, 8.186], [7.31, 4.896, 9.45], [0.27, 1.457, 9.491], [2.441, 7.206, 10.341], [8.504, 7.821, 12.182], [10.235, 0.033, 10.027], [10.016, 8.405, 8.074], [2.273, 7.023, 7.304], [2.165, 5.665, 6.406], [7.203, 7.434, 11.409], [5.89, 4.426, 8.77], [10.462, 2.546, 6.483], [2.137, 4.033, 8.475], [7.879, 7.685, 6.26], [3.5, 4.451, 12.642], [8.198, 4.75, 6.569], [9.816, 9.944, 7.573], [5.176, 10.099, 6.932], [4.969, 8.501, 7.154], [7.59, 0.715, 6.465], [8.613, 0.596, 16.818], [7.161, 6.314, 10.225], [8.616, 7.689, 7.698], [4.095, 3.06, 13.205], [0.94, 4.802, 11.682], [0.334, 9.166, 10.698], [2.608, 6.528, 8.829], [7.745, 3.818, 10.566], [9.007, 10.452, 6.248], [1.889, 4.648, 13.023], [1.508, 3.58, 10.777], [5.764, 9.505, 9.573], [3.217, 0.95, 11.959], [3.49, 7.952, 6.709], [4.505, 7.172, 12.826], [1.892, 8.734, 10.266], [9.916, 2.364, 10.515], [7.684, 10.212, 15.816], [8.546, 9.016, 5.497], [9.894, 4.51, 11.989], [6.987, 0.029, 8.848], [0.841, 7.789, 7.353], [8.214, 6.169, 5.726], [1.482, 3.083, 6.122], [3.683, 7.312, 11.392], [4.026, 1.355, 13.36], [6.249, 7.796, 6.416], [5.566, 3.624, 7.371], [2.875, 3.743, 9.903], [3.982, 8.185, 13.933], [3.678, 4.688, 11.008], [2.477, 4.132, 6.89], [10.492, 2.224, 8.065], [8.45, 2.356, 12.686], [4.491, 10.463, 9.916], [1.884, 1.12, 9.649], [8.885, 2.067, 16.137], [5.664, 2.043, 7.684], [4.088, 3.887, 6.743], [4.992, 8.235, 8.742], [3.362, 1.038, 10.342], [6.736, 4.058, 6.322], [3.903, 2.496, 9.863], [9.41, 3.754, 6.139], [3.497, 0.488, 22.49], [8.681, 0.505, 20.345], [2.084, 5.744, 22.974], [0.512, 3.151, 17.94], [2.12, 9.276, 20.884], [8.705, 2.246, 24.454], [8.707, 9.242, 24.455], [2.321, 5.73, 20.937], [0.969, 0.495, 22.689], [6.22, 3.996, 22.69], [0.647, 9.245, 24.501], [1.535, 6.348, 17.476], [10.001, 0.494, 24.082], [4.852, 1.079, 19.2], [10.134, 5.698, 17.327], [2.085, 9.244, 22.975], [3.07, 7.437, 18.28], [8.706, 5.746, 24.457], [0.926, 8.087, 16.645], [8.314, 3.945, 20.416], [5.651, 3.826, 19.627], [9.856, 2.315, 20.338], [8.281, 7.465, 19.084], [7.355, 2.157, 20.834], [3.035, 7.57, 20.236], [9.235, 3.956, 16.994], [8.748, 7.489, 22.497], [3.455, 9.242, 24.448], [8.749, 0.49, 22.498], [0.646, 2.245, 24.502], [0.79, 9.339, 18.359], [4.558, 9.057, 20.192], [0.952, 3.482, 19.8], [6.221, 0.497, 22.689], [3.495, 3.992, 22.491], [0.967, 3.994, 22.686], [4.748, 7.494, 24.076], [10.006, 9.643, 19.898], [7.337, 9.245, 22.982], [2.083, 2.245, 22.974], [7.378, 9.398, 20.821], [5.894, 2.245, 24.503], [4.842, 6.389, 20.162], [2.79, 4.252, 18.924], [10.094, 5.036, 20.201], [4.748, 0.493, 24.075], [10.001, 3.994, 24.08], [3.362, 0.341, 20.237], [2.33, 2.225, 20.782], [0.97, 7.494, 22.688], [6.222, 7.496, 22.691], [4.032, 4.547, 20.44], [4.748, 3.994, 24.075], [5.895, 5.744, 24.503], [6.077, 8.186, 17.831], [6.25, 7.975, 19.724], [7.871, 0.832, 18.343], [7.335, 2.246, 22.981], [3.453, 2.242, 24.445], [3.455, 5.746, 24.446], [0.648, 5.743, 24.501], [10.0, 7.494, 24.08], [5.516, 2.453, 16.778], [9.54, 7.054, 20.424], [3.497, 7.49, 22.49], [7.986, 4.911, 15.822], [2.289, 0.112, 18.521], [8.746, 3.993, 22.498], [7.336, 5.745, 22.983], [5.895, 9.247, 24.502], [6.252, 2.263, 18.557], [9.988, 10.308, 17.171], [4.274, 5.628, 13.397], [0.683, 1.475, 13.289], [5.528, 0.839, 13.521], [0.769, 7.429, 19.392], [4.983, 9.964, 16.164], [7.974, 3.68, 18.46], [7.654, 5.79, 20.914], [1.471, 7.755, 14.067], [7.9, 10.214, 12.917], [2.401, 5.357, 16.094], [5.069, 5.678, 17.094], [2.772, 2.806, 16.651], [6.74, 3.187, 14.477], [8.398, 7.482, 16.567], [1.273, 6.283, 11.102]]}, "structure_after_r2SCAN": {"cell_angstrom": [10.5, 10.5, 30.0], "elements": "O O O Si O O Si O O Si Si Si O O Si Si O Si O Si O Si Si Si O O Si O Si O O O Si Si O O Si O O Si O O Si O O O O O O O O O O Si O Si Si O O Si O O O O O O O O Si O O O O Hf Hf O O O O O O O O Hf Hf O O Hf O O O Hf O O O O Hf Hf O O O O Hf O Hf O O O Hf O Hf Hf O O O O O Hf Hf Hf O O O Hf Hf O O Hf O Hf O O O Hf O Hf O O O O Hf O Hf O O Rb O O Ba O O Ba Ba O Rb Ba Ba Ba O", "tags": "011011110011110001000010000011011101011110111101000011001110011110001010212112212221211212111111112222111222212212111221122122111222221121122211111111111111111", "positions_angstrom": [[9.99, 1.163, 5.694], [6.493, 8.829, 10.813], [2.976, 0.988, 14.547], [6.334, 0.602, 7.484], [10.005, 8.156, 9.672], [6.012, 6.786, 12.325], [8.925, 3.21, 11.393], [0.206, 9.313, 12.247], [8.33, 4.993, 8.186], [7.31, 4.896, 9.45], [0.273, 1.459, 9.471], [2.369, 7.218, 10.317], [8.362, 7.857, 12.328], [10.224, 0.057, 10.014], [10.016, 8.405, 8.074], [2.273, 7.023, 7.304], [2.165, 5.665, 6.406], [7.197, 7.397, 11.398], [5.89, 4.426, 8.77], [10.462, 2.546, 6.483], [2.137, 4.033, 8.475], [7.879, 7.685, 6.26], [3.306, 4.514, 12.604], [8.198, 4.75, 6.569], [9.816, 9.944, 7.573], [5.176, 10.099, 6.932], [4.969, 8.501, 7.154], [7.59, 0.715, 6.465], [8.399, 0.957, 16.334], [7.304, 6.345, 10.159], [8.616, 7.689, 7.698], [3.723, 3.082, 13.187], [0.819, 4.846, 11.591], [0.296, 9.19, 10.678], [2.608, 6.528, 8.829], [7.654, 3.777, 10.554], [9.007, 10.452, 6.248], [1.723, 4.809, 12.958], [1.463, 3.59, 10.779], [5.748, 9.506, 9.576], [3.019, 0.904, 11.886], [3.49, 7.952, 6.709], [4.519, 7.11, 12.774], [1.851, 8.755, 10.222], [9.888, 2.396, 10.43], [7.519, 10.431, 15.457], [8.546, 9.016, 5.497], [9.78, 4.552, 11.871], [6.987, 0.029, 8.848], [0.841, 7.789, 7.353], [8.214, 6.169, 5.726], [1.482, 3.083, 6.122], [3.54, 7.314, 11.448], [3.83, 1.378, 13.253], [6.249, 7.796, 6.416], [5.566, 3.624, 7.371], [2.834, 3.744, 9.915], [4.232, 8.192, 13.889], [3.608, 4.734, 10.992], [2.477, 4.132, 6.89], [10.492, 2.224, 8.065], [8.442, 2.34, 12.613], [4.488, 10.481, 9.906], [1.885, 1.114, 9.511], [8.556, 2.416, 15.612], [5.664, 2.043, 7.684], [4.088, 3.887, 6.743], [4.992, 8.235, 8.742], [3.311, 1.025, 10.299], [6.736, 4.058, 6.322], [3.871, 2.506, 9.911], [9.41, 3.754, 6.139], [3.26, 1.024, 21.885], [8.428, 0.963, 19.762], [1.848, 6.28, 22.37], [0.285, 3.381, 17.286], [1.98, 9.809, 20.277], [8.468, 2.782, 23.85], [8.47, 9.778, 23.851], [2.076, 6.285, 20.362], [0.732, 1.031, 22.085], [5.984, 4.532, 22.085], [0.411, 9.782, 23.897], [1.359, 6.684, 17.082], [9.764, 1.03, 23.477], [4.711, 1.398, 18.436], [9.98, 5.981, 16.865], [1.849, 9.78, 22.37], [2.888, 8.007, 17.668], [8.469, 6.282, 23.852], [0.638, 8.454, 16.222], [8.115, 4.458, 19.823], [5.109, 4.192, 18.87], [9.587, 2.808, 19.778], [8.271, 8.021, 18.572], [7.087, 2.716, 20.222], [2.901, 8.075, 19.646], [9.005, 4.307, 16.392], [8.512, 8.025, 21.893], [3.218, 9.778, 23.843], [8.512, 1.026, 21.894], [0.41, 2.781, 23.898], [0.625, 9.804, 17.814], [4.454, 9.483, 19.576], [0.654, 3.87, 19.108], [5.984, 1.033, 22.085], [3.259, 4.528, 21.887], [0.731, 4.53, 22.082], [4.512, 8.03, 23.472], [9.856, 10.228, 19.347], [7.1, 9.782, 22.378], [1.847, 2.782, 22.37], [7.176, 9.865, 20.256], [5.658, 2.781, 23.898], [4.589, 6.771, 19.655], [2.315, 4.962, 18.244], [9.895, 5.499, 19.617], [4.511, 1.03, 23.47], [9.764, 4.53, 23.476], [3.268, 0.789, 19.624], [2.211, 2.843, 20.08], [0.734, 8.03, 22.084], [5.985, 8.032, 22.087], [3.625, 4.984, 19.817], [4.512, 4.53, 23.471], [5.659, 6.28, 23.899], [5.982, 8.249, 17.421], [6.184, 8.203, 19.298], [7.662, 1.267, 17.822], [7.099, 2.782, 22.377], [3.217, 2.779, 23.841], [3.219, 6.282, 23.842], [0.412, 6.279, 23.897], [9.764, 8.03, 23.476], [5.328, 3.054, 16.162], [9.464, 7.534, 19.907], [3.261, 8.026, 21.886], [7.876, 5.273, 15.177], [2.185, 0.554, 17.923], [8.509, 4.529, 21.894], [7.099, 6.281, 22.379], [5.658, 9.783, 23.898], [6.031, 2.75, 17.911], [9.873, 10.833, 16.622], [4.168, 5.602, 13.402], [0.342, 1.2, 13.731], [5.38, 1.055, 13.243], [0.641, 7.949, 18.904], [4.549, 10.001, 16.253], [7.707, 4.187, 17.882], [7.345, 6.326, 20.264], [1.557, 7.809, 13.837], [7.618, 10.364, 12.806], [2.156, 5.903, 15.551], [4.89, 6.052, 16.367], [2.671, 3.198, 16.118], [6.517, 3.557, 13.882], [8.292, 7.814, 15.961], [1.15, 6.302, 10.963]]}, "run_times": ["melt and quench of 2 cells with the learned potential PET-MAD, 64 runs (159 atoms): 1,761 to 6,635 s each on 4 vCPUs (AMD EPYC, Intel Xeon).", "r²SCAN relaxation, 123 runs (159 atoms): 126 to 4,817 s each on 16 vCPUs (AMD EPYC, Intel Xeon).", "HSE06 single point, 4 runs (159 atoms): 655 to 1,001 s each on 16 vCPUs (Intel Xeon)."]}